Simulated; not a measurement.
{"material": "La on AlSb(001)", "family": "semiconductors under one contact", "design": {"semiconductor": "AlSb", "face": "(001)", "contact": "La"}, "name": "La on AlSb(001)", "semiconductor": "AlSb", "semiconductor_face": "(001)", "contact": "La", "contact_structure": "fcc", "contact_space_group": "Fm-3m", "spin": "none, so any magnetic order is left out", "terminating_element": null, "segregated_element": null, "method": "Periodic cells of alternating semiconductor and contact, each with two interfaces and its own orientation of the contact, which takes the strain. The learned potential PET-MAD chose each cell's endings and arrangement. Our DFT code then relaxed all but the semiconductor's middle in r²SCAN (PAW, 480 eV). A barrier joins r²SCAN's Fermi level to the bulk's HSE06 band edges through the electrostatic potential in that middle, with spin–orbit coupling in the valence edge. It and the interface energy are means of the cell's two interfaces. The interface energy is against the bulk semiconductor and the strained contact, whose strain energy is the learned potential's, at the chemical potentials given, which are in the middle of any range that is left free, and against the pure element for any added atoms. That with no reservoir has each cell at the potentials that favour it least, of those that the two crystals allow. A relaxation has settled once its forces are under 0.12 eV/Å and the next step promises under 0.03 eV, or once they are under 0.35 eV/Å and two steps have gained under 0.03 eV.", "check_against_measurements": {"summary": "The calculated electron barriers were compared with 84 published values, for cleanly laid metals and a few silicides on 16 semiconductors, and their difference between two semiconductors under one contact was 0.42 eV off (root mean square), or 0.38 eV without two partly finished cases. Diamond, SiC, GaN and ZnO were then set aside, as their barriers had been 0.6 to 1.2 eV off in separate checks of changing the contact, and on the other eleven it was 0.30 eV off, against 0.58 eV for predicting none, with barriers that were 0.16 eV too low on average, and nearly 0.4 eV on ZnS, ZnTe and CdTe. The difference between two contacts on one III–V crystal was worse than predicting none, and so was that between two nitrides or other such compounds on Si or Ge. On Ge, counting a later comparison, six of the seven contacts that were calculated under 0.35 eV measure 0.49 to 0.60. The ordered alloys, InAs, GaSb, AlSb, AlP, BP, BAs, BeTe, CdSe, the polar faces of CdS, compound contacts on any of these but Si and Ge, hole barriers, interface energies and the effect of changing the face are unchecked.", "properties": {"electron barrier": {"bar": "missed, with an error in a change of 0.42 eV, against a bar of 0.40 and 1.50 for predicting no change, once two partly finished cases are counted", "least_change_taken_as_resolved": "0.45 eV"}}, "failed": {"a barrier's change between two contacts on one III–V crystal": "an error in a change of 0.22 eV, against a bar of 0.40 and 0.17 for predicting no change", "a barrier's change between two nitrides or other such compounds on Si or Ge": "an error in a change of 0.36 eV, against a bar of 0.40 and 0.26 for predicting no change"}}, "notes": ["every interface is clean and at 0 K; the search lets the outer 3 to 4 Å of each crystal mix, which for a reactive metal can take up most or all of the contact, as that may be only 11 Å thick", "the search is short and can miss the lowest arrangement, and the barriers have no image lowering or band bending", "the k-mesh is shifted to leave out the zone's centre, so states at a band's very edge aren't sampled; a negative barrier means that the Fermi level lies in the band, and its size is rough", "VASP supplied the band edges' small steps from the k-mesh to the true extrema, and the spin–orbit shift"], "caution": "Some of these results are doubtful; see the notes after them.", "electron_barrier_eV": 0.43, "hole_barrier_eV": 1.14, "hse06_band_gap_eV": 1.57, "interface_energy_J_per_m2": -2.53, "interface_energy_with_no_reservoir_J_per_m2": -2.36, "values_are": "means over the cells", "cells_without_a_result": 0, "barrier_standard_error_eV": 0.1, "barrier_standard_error_is": "from these cells' scatter", "chemical_potentials_against_the_elements_eV": {"Al": -0.27, "Sb": -0.27, "La": 0.0}, "cells": [{"contact_face": "(100)", "contact_strains_percent": [4.6, 4.6], "area_angstrom2": 76.4, "formula": "Al32La29Sb40", "electron_barrier_eV": 0.33, "hole_barrier_eV": 1.24, "interface_energy_J_per_m2": -2.65, "rough_electron_barriers_at_the_semiconductors_upper_and_lower_faces_from_the_field_in_its_middle_eV": [0.39, 0.27], "k_mesh": [4, 4, 1], "largest_force_eV_per_angstrom": 0.117, "relaxation_settled": true, "thickest_mixed_layer_angstrom": 6.3, "contact_atoms": 29, "contact_atoms_over_3.6_angstrom_from_the_semiconductors": 0, "structure_from_the_learned_potential": {"lattice_angstrom": [[8.74, 0.0, 0.0], [0.0, 8.74, 0.0], [1.837, 3.758, 40.75]], "species": ["Sb", "Sb", "La", "La", "La", "La", "La", "Sb", "Sb", "Sb", "Sb", "La", "La", "La", "La", "Al", "Al", "Al", "Al", "Sb", "Sb", "Sb", "Sb", "Al", "Al", "Al", "Al", "Sb", "Sb", "Sb", "Sb", "Al", "Al", "Al", "Al", "Sb", "Sb", "Sb", "Sb", "Al", "Al", "Al", "Al", "Sb", "Sb", "Sb", "Sb", "Al", "Al", "Al", "Al", "Sb", "Sb", "Sb", "Sb", "Al", "Al", "Al", "Al", "Sb", "Sb", "Sb", "Sb", "Al", "Al", "Al", "Al", "Sb", "Sb", "Sb", "Sb", "Al", "Al", "Al", "Al", "La", "La", "La", "La", "Sb", "Sb", "Sb", "Sb", "La", "La", "La", "La", "La", "Sb", "Sb", "La", "La", "La", "La", "La", "La", "La", "La", "La", "La", "La"], "cartesian_positions_angstrom": [[0.784, 6.739, -18.272], [7.804, 2.035, -18.245], [4.67, 1.526, -16.746], [1.919, 3.983, -16.906], [7.094, 4.763, -16.688], [4.12, 6.95, -16.716], [-0.009, 8.751, -15.906], [6.752, 6.655, -14.105], [6.766, 2.162, -14.155], [2.022, 2.063, -14.222], [1.946, 6.526, -14.188], [4.369, 4.356, -13.727], [4.356, -0.026, -13.278], [8.765, 4.335, -12.718], [8.767, -0.002, -12.344], [5.785, 2.257, -11.596], [5.759, 6.457, -11.542], [2.916, 2.266, -11.605], [2.895, 6.461, -11.606], [2.183, 4.363, -10.08], [6.558, 4.348, -10.09], [2.346, -0.003, -10.121], [6.398, 8.738, -10.131], [8.744, 8.74, -8.632], [8.741, 4.37, -8.454], [4.373, 4.374, -8.492], [4.377, 0.007, -8.367], [4.37, 6.528, -6.941], [4.371, 2.221, -6.939], [0.0, 6.602, -7.014], [-0.001, 2.138, -7.013], [6.555, 2.185, -5.408], [6.555, 6.555, -5.408], [2.185, 2.185, -5.408], [2.185, 6.555, -5.408], [6.555, 4.37, -3.863], [6.555, 0.0, -3.863], [2.185, 4.37, -3.863], [2.185, 0.0, -3.863], [0.0, 0.0, -2.318], [0.0, 4.37, -2.318], [4.37, 0.0, -2.318], [4.37, 4.37, -2.318], [0.0, 2.185, -0.772], [0.0, 6.555, -0.772], [4.37, 2.185, -0.772], [4.37, 6.555, -0.772], [2.185, 6.555, 0.772], [2.185, 2.185, 0.772], [6.555, 6.555, 0.772], [6.555, 2.185, 0.772], [2.185, 0.0, 2.318], [2.185, 4.37, 2.318], [6.555, 0.0, 2.318], [6.555, 4.37, 2.318], [4.37, 4.37, 3.863], [4.37, 0.0, 3.863], [0.0, 4.37, 3.863], [0.0, 0.0, 3.863], [4.37, 6.555, 5.408], [4.37, 2.185, 5.408], [0.0, 6.555, 5.408], [0.0, 2.185, 5.408], [6.554, 2.215, 7.009], [6.552, 6.592, 6.854], [2.186, 2.202, 6.933], [2.185, 6.612, 6.911], [2.188, 4.433, 8.436], [6.556, 4.538, 8.525], [6.589, 8.612, 8.608], [2.222, 8.731, 8.596], [0.115, 7.779, 9.98], [4.342, 7.767, 9.979], [0.094, 4.823, 10.149], [4.294, 4.82, 10.173], [6.526, 2.286, 10.748], [2.176, 2.435, 11.082], [6.66, 6.428, 11.831], [2.255, 6.4, 12.226], [0.045, 0.128, 12.555], [4.445, 0.224, 12.462], [4.644, 4.279, 13.198], [0.577, 4.08, 13.927], [6.727, 2.035, 14.294], [2.282, 1.303, 14.766], [4.866, 7.238, 15.324], [8.153, 6.631, 15.456], [3.127, 4.587, 16.158], [1.981, 7.756, 16.998], [5.008, 1.637, 16.922], [8.588, 3.021, 17.12], [7.786, 0.132, 17.893], [4.727, 7.384, 18.637], [0.76, 5.564, 19.108], [6.089, 4.479, 18.283], [2.422, 2.048, 18.831], [5.34, 1.52, 20.477], [1.974, 8.1, 20.454], [6.805, 7.256, 21.422], [3.829, 4.664, 21.352], [8.424, 2.906, 21.282]]}, "structure_relaxed_in_r2scan": {"lattice_angstrom": [[8.74, 0.0, 0.0], [0.0, 8.74, 0.0], [2.604, 3.538, 40.982]], "species": ["Sb", "Sb", "La", "La", "La", "La", "La", "Sb", "Sb", "Sb", "Sb", "La", "La", "La", "La", "Al", "Al", "Al", "Al", "Sb", "Sb", "Sb", "Sb", "Al", "Al", "Al", "Al", "Sb", "Sb", "Sb", "Sb", "Al", "Al", "Al", "Al", "Sb", "Sb", "Sb", "Sb", "Al", "Al", "Al", "Al", "Sb", "Sb", "Sb", "Sb", "Al", "Al", "Al", "Al", "Sb", "Sb", "Sb", "Sb", "Al", "Al", "Al", "Al", "Sb", "Sb", "Sb", "Sb", "Al", "Al", "Al", "Al", "Sb", "Sb", "Sb", "Sb", "Al", "Al", "Al", "Al", "La", "La", "La", "La", "Sb", "Sb", "Sb", "Sb", "La", "La", "La", "La", "La", "Sb", "Sb", "La", "La", "La", "La", "La", "La", "La", "La", "La", "La", "La"], "cartesian_positions_angstrom": [[0.809, 6.834, -18.343], [7.65, 2.057, -18.367], [4.721, 1.576, -16.816], [1.893, 4.147, -16.871], [7.386, 4.703, -16.535], [4.155, 6.854, -16.669], [-0.227, 8.732, -15.949], [6.78, 6.56, -13.972], [6.759, 2.126, -14.089], [2.109, 1.868, -14.653], [1.922, 6.529, -14.177], [4.313, 4.292, -13.839], [4.411, -0.091, -13.458], [8.946, 4.164, -12.839], [8.9, 0.042, -12.445], [5.536, 2.26, -11.558], [5.676, 6.417, -11.476], [2.631, 2.303, -11.765], [2.904, 6.422, -11.572], [2.174, 4.358, -10.025], [6.554, 4.306, -10.091], [2.355, -0.005, -10.134], [6.434, 8.742, -10.192], [8.764, 8.747, -8.632], [8.736, 4.385, -8.451], [4.376, 4.358, -8.506], [4.406, -0.01, -8.436], [4.376, 6.53, -6.94], [4.372, 2.192, -6.94], [-0.01, 6.61, -6.98], [-0.003, 2.149, -6.989], [6.555, 2.185, -5.408], [6.555, 6.555, -5.408], [2.185, 2.185, -5.408], [2.185, 6.555, -5.408], [6.555, 4.37, -3.863], [6.555, 0.0, -3.863], [2.185, 4.37, -3.863], [2.185, 0.0, -3.863], [0.0, 0.0, -2.318], [0.0, 4.37, -2.318], [4.37, 0.0, -2.318], [4.37, 4.37, -2.318], [0.0, 2.185, -0.772], [0.0, 6.555, -0.772], [4.37, 2.185, -0.772], [4.37, 6.555, -0.772], [2.185, 6.555, 0.772], [2.185, 2.185, 0.772], [6.555, 6.555, 0.772], [6.555, 2.185, 0.772], [2.185, 0.0, 2.318], [2.185, 4.37, 2.318], [6.555, 0.0, 2.318], [6.555, 4.37, 2.318], [4.37, 4.37, 3.863], [4.37, 0.0, 3.863], [0.0, 4.37, 3.863], [0.0, 0.0, 3.863], [4.37, 6.555, 5.408], [4.37, 2.185, 5.408], [0.0, 6.555, 5.408], [0.0, 2.185, 5.408], [6.553, 2.191, 7.046], [6.556, 6.645, 6.96], [2.182, 2.217, 6.911], [2.188, 6.55, 6.912], [2.18, 4.391, 8.445], [6.602, 4.488, 8.519], [6.624, 8.696, 8.708], [2.202, 8.735, 8.486], [0.295, 7.596, 10.005], [4.259, 7.82, 9.948], [0.148, 4.801, 10.208], [4.316, 4.647, 10.099], [6.498, 2.668, 11.2], [2.173, 2.224, 11.114], [6.617, 6.691, 11.611], [2.823, 6.142, 12.49], [0.39, -0.288, 12.65], [4.589, 0.346, 12.53], [5.86, 4.602, 13.952], [1.329, 3.582, 13.974], [7.238, 1.695, 14.425], [2.508, 0.78, 15.028], [5.024, 7.307, 15.41], [8.691, 6.234, 15.201], [3.508, 4.304, 16.337], [2.23, 7.256, 17.37], [5.295, 1.401, 17.043], [9.212, 2.916, 17.144], [8.249, 0.1, 18.001], [5.216, 7.19, 18.71], [0.705, 5.281, 19.416], [6.5, 4.34, 17.634], [2.813, 1.78, 19.114], [5.911, 1.651, 20.485], [2.734, 7.881, 20.648], [7.587, 7.593, 21.733], [4.489, 4.543, 21.544], [9.099, 2.56, 21.656]]}}, {"contact_face": "(111)", "contact_strains_percent": [-0.8, -4.5], "area_angstrom2": 57.3, "formula": "Al24La25Sb27", "electron_barrier_eV": 0.54, "hole_barrier_eV": 1.03, "interface_energy_J_per_m2": -2.41, "rough_electron_barriers_at_the_semiconductors_upper_and_lower_faces_from_the_field_in_its_middle_eV": [0.72, 0.35], "k_mesh": [4, 4, 1], "largest_force_eV_per_angstrom": 0.093, "relaxation_settled": true, "thickest_mixed_layer_angstrom": 3.7, "contact_atoms": 25, "contact_atoms_over_3.6_angstrom_from_the_semiconductors": 5, "structure_from_the_learned_potential": {"lattice_angstrom": [[4.37, 4.37, 0.0], [-8.74, 4.37, 0.0], [-4.248, 0.16, 40.412]], "species": ["Sb", "Sb", "Sb", "La", "La", "La", "Al", "Al", "La", "La", "Sb", "Sb", "Sb", "Al", "Al", "Al", "Sb", "Sb", "Sb", "Al", "Al", "Al", "Sb", "Sb", "Sb", "Al", "Al", "Al", "Sb", "Sb", "Sb", "Al", "Al", "Al", "Sb", "Sb", "Sb", "Al", "Al", "Al", "Sb", "Sb", "Sb", "Al", "Al", "Al", "Sb", "Sb", "Sb", "Al", "Al", "Al", "La", "La", "Al", "La", "La", "La", "Sb", "Sb", "Sb", "La", "La", "La", "La", "La", "La", "La", "La", "La", "La", "La", "La", "La", "La", "La"], "cartesian_positions_angstrom": [[-4.052, 6.686, -14.87], [-4.037, 2.126, -14.61], [0.169, 2.099, -14.306], [-1.947, 4.397, -13.736], [-6.2, 4.464, -13.637], [2.49, 4.224, -13.435], [-3.325, 6.569, -12.009], [-5.672, 6.459, -11.121], [-4.373, 2.209, -11.186], [-0.014, 2.154, -10.966], [-2.202, 4.43, -10.229], [2.128, 4.408, -10.031], [-6.619, 4.186, -10.056], [-4.356, 4.458, -8.576], [-0.116, 4.397, -8.454], [4.324, 4.295, -8.442], [-4.374, 6.526, -6.935], [0.002, 2.175, -6.976], [-4.369, 2.244, -6.992], [-2.185, 2.185, -5.408], [-2.185, 6.555, -5.408], [2.185, 2.185, -5.408], [-2.185, 4.37, -3.863], [-6.555, 4.37, -3.863], [2.185, 4.37, -3.863], [-8.74, 4.37, -2.318], [0.0, 4.37, -2.318], [-4.37, 4.37, -2.318], [0.0, 2.185, -0.772], [-4.37, 2.185, -0.772], [-4.37, 6.555, -0.772], [-2.185, 6.555, 0.772], [-6.555, 6.555, 0.772], [-2.185, 2.185, 0.772], [-6.555, 4.37, 2.318], [2.185, 4.37, 2.318], [-2.185, 4.37, 2.318], [0.0, 4.37, 3.863], [-4.37, 4.37, 3.863], [0.0, 0.0, 3.863], [-4.37, 2.185, 5.408], [-4.37, 6.555, 5.408], [0.0, 2.185, 5.408], [-6.552, 6.521, 6.928], [-2.165, 2.198, 6.905], [-2.218, 6.547, 6.985], [2.277, 4.38, 8.421], [-6.596, 4.404, 8.538], [-2.091, 4.296, 8.535], [0.197, 4.81, 10.051], [-0.147, 0.296, 10.329], [-3.642, 3.223, 10.62], [-2.289, 6.577, 10.806], [-6.462, 6.594, 10.874], [-1.071, 2.75, 11.493], [0.628, 4.877, 13.303], [-8.358, 4.693, 13.451], [-3.902, 4.569, 13.494], [-6.12, 6.846, 14.385], [-1.809, 6.804, 14.207], [-1.506, 2.709, 14.427], [-3.943, 7.173, 16.945], [-5.352, 4.305, 16.787], [-2.339, 0.926, 16.954], [0.566, 2.154, 17.016], [-1.666, 4.828, 16.996], [2.558, 3.934, 19.722], [-6.884, 4.654, 20.043], [0.189, 6.744, 19.857], [-0.971, 2.988, 20.36], [-3.428, 5.679, 20.422], [0.625, 4.68, 23.158], [-0.192, 0.503, 23.065], [-1.711, 6.985, 23.271], [-3.077, 3.843, 23.49], [-5.936, 6.366, 23.171]]}, "structure_relaxed_in_r2scan": {"lattice_angstrom": [[4.37, 4.37, 0.0], [-8.74, 4.37, 0.0], [-4.581, 0.248, 40.295]], "species": ["Sb", "Sb", "Sb", "La", "La", "La", "Al", "Al", "La", "La", "Sb", "Sb", "Sb", "Al", "Al", "Al", "Sb", "Sb", "Sb", "Al", "Al", "Al", "Sb", "Sb", "Sb", "Al", "Al", "Al", "Sb", "Sb", "Sb", "Al", "Al", "Al", "Sb", "Sb", "Sb", "Al", "Al", "Al", "Sb", "Sb", "Sb", "Al", "Al", "Al", "Sb", "Sb", "Sb", "Al", "Al", "Al", "La", "La", "Al", "La", "La", "La", "Sb", "Sb", "Sb", "La", "La", "La", "La", "La", "La", "La", "La", "La", "La", "La", "La", "La", "La", "La"], "cartesian_positions_angstrom": [[-4.017, 6.545, -14.793], [-4.097, 2.115, -14.516], [0.128, 1.953, -14.49], [-1.918, 4.27, -13.633], [-6.244, 4.394, -13.545], [2.38, 4.154, -13.453], [-3.388, 6.404, -11.983], [-5.7, 6.428, -11.09], [-4.366, 2.161, -11.177], [-0.055, 2.138, -11.078], [-2.199, 4.398, -10.196], [2.12, 4.363, -10.034], [-6.679, 4.14, -10.101], [-4.39, 4.515, -8.619], [-0.106, 4.385, -8.424], [4.293, 4.291, -8.449], [-4.372, 6.534, -6.902], [0.004, 2.163, -6.963], [-4.371, 2.277, -7.002], [-2.185, 2.185, -5.408], [-2.185, 6.555, -5.408], [2.185, 2.185, -5.408], [-2.185, 4.37, -3.863], [-6.555, 4.37, -3.863], [2.185, 4.37, -3.863], [-8.74, 4.37, -2.318], [0.0, 4.37, -2.318], [-4.37, 4.37, -2.318], [0.0, 2.185, -0.772], [-4.37, 2.185, -0.772], [-4.37, 6.555, -0.772], [-2.185, 6.555, 0.772], [-6.555, 6.555, 0.772], [-2.185, 2.185, 0.772], [-6.555, 4.37, 2.318], [2.185, 4.37, 2.318], [-2.185, 4.37, 2.318], [0.0, 4.37, 3.863], [-4.37, 4.37, 3.863], [0.0, 0.0, 3.863], [-4.37, 2.185, 5.408], [-4.37, 6.555, 5.408], [0.0, 2.185, 5.408], [-6.554, 6.533, 6.935], [-2.166, 2.2, 6.927], [-2.214, 6.533, 6.975], [2.259, 4.391, 8.453], [-6.634, 4.379, 8.491], [-2.085, 4.308, 8.554], [0.189, 4.851, 10.108], [-0.211, 0.475, 10.376], [-3.725, 3.298, 10.584], [-2.36, 6.644, 10.867], [-6.268, 6.492, 10.804], [-1.196, 2.832, 11.546], [0.677, 4.936, 13.281], [-8.389, 4.644, 13.414], [-3.959, 4.594, 13.505], [-6.171, 6.804, 14.268], [-1.818, 6.813, 14.236], [-1.45, 2.751, 14.364], [-4.293, 7.467, 16.961], [-5.404, 4.123, 16.951], [-2.664, 1.313, 16.997], [0.682, 2.243, 16.982], [-1.745, 4.857, 16.979], [2.402, 3.735, 19.907], [-7.183, 4.607, 20.023], [-0.215, 6.411, 20.098], [-1.122, 2.866, 20.001], [-3.758, 5.49, 20.137], [0.169, 4.491, 23.002], [-0.636, 0.638, 22.94], [-2.3, 6.954, 23.136], [-3.193, 3.495, 23.09], [-6.126, 6.13, 23.09]]}}], "notes_on_the_results": {"notes": ["in cells 1 and 2 the two interfaces together are rich in the semiconductor's anions, as the search could choose among a face's endings and add atoms; a real contact with fewer to draw on could have another barrier", "in cell 1 none of the contact's atoms is clear of the semiconductor's, so the Fermi level is the reacted layer's, which needn't be a metal", "in all of its cells the two crystals have mixed, so the interface isn't abrupt: the barrier there is that of the mixed layer found, and not of the contact's own crystal and face, and the interface energy includes the heat of that reaction, as far as this thin cell and short search let it go", "the search could add or remove atoms at the chemical potentials given, as if from a reservoir, and the interface energy includes what that gained; had the two crystals been their only source, with pure elements left over, the same cells would give −2.36 J/m², or less if those elements reacted in turn", "in cell 1 the thin contact has sheared, changed its structure or lost its order, as most atoms in its middle have left its crystal's sites, and the interface energy includes what that gained"]}, "run_times": ["structure search with the learned potential PET-MAD, 2 runs (76 to 101 atoms): 378 to 510 s each on 16 vCPUs (AMD EPYC).", "r²SCAN relaxation in our DFT code, 2 runs (76 to 101 atoms): 209 to 578 s each on 16 vCPUs (AMD EPYC).", "r²SCAN single point in our DFT code (101 atoms): 1,039 s on 16 vCPUs (Intel Xeon).", "r²SCAN single point in our DFT code (76 atoms): 90 s on 16 vCPUs (AMD EPYC)."]}